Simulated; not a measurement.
{"formula": "BaAg2CuF6", "space_group": "P2_1/c", "property": "magnetic ordering temperature, exchange couplings and magnons", "method": {"name": "r²SCAN+U (U = 3 eV on Cu) fit to collinear orders' energies, with a classical Monte Carlo", "program": "The DFT code and UppASD 6.0.2", "known_error": "Our tests had too few crystals with such spins to give its error."}, "notes": ["These values belong to the calculated collinear order, which may well not be the real one, and another order would have others.", "The couplings are from the energies of collinear orders, with the relaxed crystal held. 17 runs were made, in cells of up to 40 atoms. The k-meshes have 16 to 36 points.", "The Curie–Weiss temperature is much rougher than an ordering temperature, and can have the wrong sign where couplings compete.", "With the same couplings, quantum spins S would have mean-field and Curie–Weiss temperatures (S + 1)/S times as large as these classical ones.", "With a U the couplings and magnons may still be too strong. Classical spins order too low, which can hide that in the temperature.", "The remaining notes are on the crystal's structure and ground state.", "In our tests on five chlorides and bromides, the gap in r²SCAN with a U was up to 1.5 eV too narrow. We have tested no fluoride, whose gap may be several eV too narrow.", "r²SCAN+U can choose the wrong magnetic order, or give one to a crystal that really has none.", "Where Cu is beyond divalent, the gap and the moments can be false: r²SCAN with a U gave both to LaCuO₃, whose films are paramagnetic metals (Wang et al., arXiv:2504.07369, 2025)."], "caution": "Some of these results are doubtful; see the notes after them.", "values": {"curie_temperature_K": null}, "structure": {"cell": {"a": 5.97, "b": 5.945, "c": 10.017, "beta": 118.96}, "sites": [["Ag", "4e", 0.2853, 0.0502, 0.7622], ["Ba", "2a", 0, 0, 0], ["Cu", "2d", 0.5, 0, 0.5], ["F", "4e", 0.1147, 0.1026, 0.2797], ["F", "4e", 0.3293, 0.6826, 0.0785], ["F", "4e", 0.4235, 0.2377, 0.0859]], "relaxed_in": "r²SCAN+U (U = 3 eV on Cu)", "starting_structure": "a calculated one from the Alexandria database"}, "ground_state": {"method": "r²SCAN+U", "program": "dft", "energy_above_hull_meV_per_atom": 79, "magnetic_order": "ferromagnetic", "kind_of_order_is_decided_in_this_method": false}, "notes_on_the_results": {"notes": ["Without a U, this fit gave KCuF₃ five times its measured temperature, so with spins on Cu none of the figures below is given as a value.", "They are fitted to E = −Σ J e·e over pairs of unit vectors, so a positive J favours parallel spins. There are 6 couplings, out to 8.8 Å, which take in those of longer bonds. The fit has no separate term for one bond within that reach, at 8.43 Å, so its coupling is either missing or taken in by others. The fit misses the energies by 0.00 meV per spin, where those energies span 0.16 meV per spin. The spins are Cu 1.0 μB, by the orders' net moments. One of the orders lies 0.10 meV per spin below the calculated order.", "The chief couplings in meV, each with the first atom's number of such neighbours: Cu–Cu +0.01 (4 at 5.82 Å), +0.01 (2 at 5.95 Å), +0.01 (2 at 5.97 Å), 0.00 (4 at 6.37 Å), −0.06 (2 at 8.43 Å), 0.00 (2 at 8.84 Å).", "All of one atom's couplings add up to: Cu −0.03 meV.", "Cooled in UppASD, the model ends in another collinear order, 0.10 meV per spin below this order. In that state the Cu–Cu pairs at 6.37 Å that are parallel in this order have a mean cosine of −1.00, and the Cu–Cu pairs at 8.43 Å that are parallel in this order have a mean cosine of −1.00.", "In a classical Monte Carlo (UppASD) the cooled state orders at 0.40 K, against 0.63 K in mean field. That state isn't the collinear order that was calculated. The order's stiffness depends on distant couplings, which stand in for all longer ones, so the Monte Carlo's figure is rough. The Curie–Weiss temperature is −0.12 K for these classical spins.", "The remaining notes are on the crystal's structure and ground state.", "The magnetic order is undecided, since the lowest states are too close to rank with confidence."]}, "run_times": {"this_property": ["r²SCAN+U single point, 16 runs (spin-polarised): from 14 s (20 atoms, 36 k-points) to 41 s (40 atoms, 18 k-points) on 16 vCPUs (AMD EPYC), summing to 7.6 min.", "r²SCAN+U single point (20 atoms, 36 k-points, spin-polarised): 25 s on 4 vCPUs (AMD EPYC).", "UppASD, classical Heisenberg Monte Carlo temperature scan with the model's ground state (2 spins and 16 couplings per cell, supercells of some thousands of spins): 40 s on 16 vCPUs (AMD EPYC).", "Together these used 2.2 vCPU-hours."]}}